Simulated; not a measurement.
{"formula": "V7Al45", "space_group": "C2/m", "property": "electric field gradients and quadrupole couplings", "method": {"name": "r²SCAN", "program": "dft", "known_error": "In our tests on 74 crystals, 83 quadrupole couplings of various elements lay typically 10% from the measured ones, and within 25% four times in five, though small ones can be far off."}, "notes": ["The gradients are for atoms at rest. Vzz is the tensor's principal value of largest size. A coupling is the size of eQVzz/h, for the isotope's tabulated quadrupole moment Q (Stone, IAEA, INDC(NDS)-0833, 2021). A site's number counts its element's sites in the structure's order."], "caution": "Some of these results are doubtful; see the notes after them.", "values": {"sites": {"V1": {"Vzz_1e21_V_per_m2": -2.16, "asymmetry": 0.65, "isotope": "51V", "quadrupole_coupling_size_MHz": 2.72, "highest_NQR_line_MHz": 0.557}, "V2": {"Vzz_1e21_V_per_m2": 3.39, "asymmetry": 0.9, "isotope": "51V", "quadrupole_coupling_size_MHz": 4.26, "highest_NQR_line_MHz": 0.833}, "V3": {"Vzz_1e21_V_per_m2": -3.39, "asymmetry": 0.43, "isotope": "51V", "quadrupole_coupling_size_MHz": 4.27, "highest_NQR_line_MHz": 0.897}, "Al1": {"Vzz_1e21_V_per_m2": -4.46, "asymmetry": 0.62, "Vzz_axis": "at 30° to its shortest bond (to V)", "isotope": "27Al", "quadrupole_coupling_size_MHz": 15.8, "highest_NQR_line_MHz": 4.45}, "Al2": {"Vzz_1e21_V_per_m2": -4.04, "asymmetry": 0.42, "Vzz_axis": "along b (towards a neighbouring V)", "isotope": "27Al", "quadrupole_coupling_size_MHz": 14.3, "highest_NQR_line_MHz": 4.15}, "Al3": {"Vzz_1e21_V_per_m2": 0.71, "asymmetry": 0.45, "Vzz_axis": "along b", "isotope": "27Al", "quadrupole_coupling_size_MHz": 2.53, "highest_NQR_line_MHz": 0.732}, "Al4": {"Vzz_1e21_V_per_m2": -4.07, "asymmetry": 0.11, "Vzz_axis": "towards a neighbouring V", "isotope": "27Al", "quadrupole_coupling_size_MHz": 14.4, "highest_NQR_line_MHz": 4.31}, "Al5": {"Vzz_1e21_V_per_m2": -2.32, "asymmetry": 0.17, "Vzz_axis": "along c", "isotope": "27Al", "quadrupole_coupling_size_MHz": 8.22, "highest_NQR_line_MHz": 2.45}, "Al6": {"Vzz_1e21_V_per_m2": -1.94, "asymmetry": 0.11, "Vzz_axis": "at 67° to its shortest bond (to Al)", "isotope": "27Al", "quadrupole_coupling_size_MHz": 6.86, "highest_NQR_line_MHz": 2.05}, "Al7": {"Vzz_1e21_V_per_m2": -3.05, "asymmetry": 0.46, "Vzz_axis": "at 22° to its shortest bond (to V)", "isotope": "27Al", "quadrupole_coupling_size_MHz": 10.8, "highest_NQR_line_MHz": 3.12}, "Al8": {"Vzz_1e21_V_per_m2": 1.92, "asymmetry": 0.99, "isotope": "27Al", "quadrupole_coupling_size_MHz": 6.8, "highest_NQR_line_MHz": 1.8}, "Al9": {"Vzz_1e21_V_per_m2": -0.95, "asymmetry": 0.22, "Vzz_axis": "at 44° to its shortest bond (to Al)", "isotope": "27Al", "quadrupole_coupling_size_MHz": 3.36, "highest_NQR_line_MHz": 0.998}, "Al10": {"Vzz_1e21_V_per_m2": -4.11, "asymmetry": 0.31, "Vzz_axis": "towards a neighbouring V", "isotope": "27Al", "quadrupole_coupling_size_MHz": 14.6, "highest_NQR_line_MHz": 4.29}, "Al11": {"Vzz_1e21_V_per_m2": 1.49, "asymmetry": 0.62, "Vzz_axis": "at 82° to its shortest bond (to Al)", "isotope": "27Al", "quadrupole_coupling_size_MHz": 5.28, "highest_NQR_line_MHz": 1.49}, "Al12": {"Vzz_1e21_V_per_m2": 1.4, "asymmetry": 0.61, "Vzz_axis": "at 90° to its shortest bond (to Al)", "isotope": "27Al", "quadrupole_coupling_size_MHz": 4.96, "highest_NQR_line_MHz": 1.4}, "Al13": {"Vzz_1e21_V_per_m2": -2.3, "asymmetry": 0.3, "Vzz_axis": "towards a neighbouring V", "isotope": "27Al", "quadrupole_coupling_size_MHz": 8.16, "highest_NQR_line_MHz": 2.41}, "Al14": {"Vzz_1e21_V_per_m2": -3.99, "asymmetry": 0.23, "Vzz_axis": "towards a neighbouring V", "isotope": "27Al", "quadrupole_coupling_size_MHz": 14.2, "highest_NQR_line_MHz": 4.2}, "Al15": {"Vzz_1e21_V_per_m2": 1.75, "asymmetry": 0.29, "Vzz_axis": "at 58° to its shortest bond (to Al)", "isotope": "27Al", "quadrupole_coupling_size_MHz": 6.19, "highest_NQR_line_MHz": 1.83}, "Al16": {"Vzz_1e21_V_per_m2": 1.91, "asymmetry": 0.9, "Vzz_axis": "at 85° to its shortest bond (to Al)", "isotope": "27Al", "quadrupole_coupling_size_MHz": 6.75, "highest_NQR_line_MHz": 1.82}}}, "structure": {"cell": {"a": 20.714, "b": 7.551, "c": 11.014, "beta": 107.03}, "sites": [["V", "2a", 0, 0, 0], ["V", "4i", 0.2511, 0, 0.2402], ["V", "8j", 0.0856, 0.3307, 0.4185], ["Al", "2d", 0, 0.5, 0.5], ["Al", "4i", 0.0823, 0, 0.4417], ["Al", "4i", 0.0894, 0, 0.8474], ["Al", "4i", 0.1288, 0, 0.1135], ["Al", "4i", 0.2246, 0, 0.9934], ["Al", "4i", 0.2926, 0, 0.5099], ["Al", "4i", 0.375, 0, 0.3628], ["Al", "4i", 0.385, 0, 0.7731], ["Al", "4i", 0.4787, 0, 0.2434], ["Al", "8j", 0.0361, 0.1864, 0.2054], ["Al", "8j", 0.0452, 0.1944, 0.6229], ["Al", "8j", 0.0686, 0.3162, 0.9896], ["Al", "8j", 0.1645, 0.3064, 0.8548], ["Al", "8j", 0.1801, 0.1853, 0.3507], ["Al", "8j", 0.1899, 0.1867, 0.6195], ["Al", "8j", 0.2056, 0.3135, 0.1321]], "relaxed_in": "r²SCAN", "starting_structure": "a calculated one from the Materials Project"}, "ground_state": {"method": "r²SCAN", "program": "dft", "energy_above_hull_meV_per_atom": 17, "magnetic_order": "none"}, "notes_on_the_results": {"notes": ["By Löwdin's projections, Al1's p orbital along the axis of Vzz holds 0.91 electrons, and the two across it 0.69 each on average; Al10's p orbital along the axis of Vzz holds 0.84 electrons, and the two across it 0.65 each on average; Al4's p orbital along the axis of Vzz holds 0.83 electrons, and the two across it 0.63 each on average. These counts move charge from anions to cations, so they compare only between sites with like neighbours, and to about 0.03 electron. They can explain a change of tens of percent in a gradient, but no smaller one.", "At V1, V2 and V3, a coarser mesh of k-points may change the gradient by up to a quarter, or by 0.04 × 10²¹ V/m² where it is small.", "Where the asymmetry is near 1, Vzz's sign and axis say little."]}, "run_times": {"this_property": ["r²SCAN single point with electric field gradients, 2 runs (52 atoms): 25 s (135 k-points) and 39 s (72 k-points) on 16 vCPUs.", "r²SCAN single point (52 atoms, 135 k-points): 47 s on 16 vCPUs (AMD EPYC).", "Together these used 30 vCPU-minutes."]}}